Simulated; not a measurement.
{"formula": "BiGa2S4", "space_group": "P4/nnc", "property": "point defect", "of": {"defect": "As on S's site"}, "method": {"name": "r²SCAN supercell at one k-point, searched from several starting structures in PBEsol, corrected for its size, and set against HSE06's band edges", "program": "VASP 6.6.1, with our DFT code for the band edges and the permittivity, and pydefect 0.10.1 for the correction", "known_error": "Twenty-four acceptors' levels were 0.26 eV from measured ones on average, and mostly too deep, and localised holes were up to 0.8 eV too deep; formation energies were 0.5 eV off for Schottky and Frenkel pairs, nearly all in halides, and a like calculation of neutral oxygen vacancies was 0.8 eV off."}, "notes": ["Charges from +1 to −1 were calculated, in a supercell of 56 atoms whose images lie 10.7 Å apart. There, at one mean-value k-point, away from Γ, VASP relaxed ten defect structures with PBEsol, and then, with r²SCAN, the best at each charge that the defect held. A relaxation stops, often at its first step in the second functional, once it is predicted to gain under 4 meV more in the first or 8 meV in the second, and that gain is counted. One that runs out of steps may have up to 50 meV left. The size correction (after Kumagai and Oba) uses a static permittivity of 9.1 to 17.3 by axis.", "The remaining notes are on the crystal's structure and ground state.", "Without spin–orbit coupling, the gap in r²SCAN of a compound of Pb, Bi or Po can be far wider than the real one, as it is in PbTe and Bi₂Te₃.", "With spin–orbit coupling a gap in r²SCAN is usually too narrow, so it needn't be nearer the real one than the gap without."], "caution": "Some of these results are doubtful; see the notes after them.", "structure": {"origin_choice": 2, "cell": {"a": 7.594, "c": 12.113}, "sites": [["Bi", "4e", 0.25, 0.25, 0.1201], ["Ga", "4c", 0.25, 0.75, 0.75], ["Ga", "4d", 0.25, 0.75, 0], ["S", "16k", 0.0891, 0.5903, 0.6252]], "relaxed_in": "r²SCAN", "starting_structure": "a calculated one from the Materials Project"}, "values": {"host_band_gap_eV": 3.3, "stable_charges": [1, 0, -1], "transition_levels": [{"charges": "+1/0", "above_valence_band_eV": null, "below_conduction_band_eV": null}, {"charges": "0/-1", "above_valence_band_eV": 0.95, "below_conduction_band_eV": 2.35, "kind": "hole localised at the defect"}], "formation_energy_with_fermi_level_at_valence_band_top_eV": {"+1": 0.71, "0": 1.35, "-1": 2.3}, "formation_energy_with_fermi_level_in_mid_gap_eV": 0.65, "growth_for_these_energies": {"favours_the_defect": "most", "chemical_potentials_from_elements_at_0_K_eV": {"As": 0.0, "S": -0.78}, "in_equilibrium_with": ["elemental As", "solid BiAs (structure by analogy)", "solid GaAs from the Materials Project"]}, "unpaired_electrons": {"+1": 0, "0": 1, "-1": 0}}, "ground_state": {"method": "r²SCAN", "program": "our DFT code", "energy_above_hull_meV_per_atom": 0, "magnetic_order": "none"}, "notes_on_the_results": {"notes": ["Aligned by the mean electrostatic potential, HSE06's valence-band top lies 0.26 eV below r²SCAN's, and its conduction-band bottom 0.16 eV above r²SCAN's, whose gap is 2.88 eV with the supercell's settings. These values leave out spin–orbit coupling, which narrows the ground state's gap by 0.84 eV. Unless it is said below, a deep level stays put while those edges move, so its depth changes by that edge's shift.", "The level (+1/0) isn't settled, since if the localised hole comes out too deep, it comes out too near the valence band. The crossing (+1/−1) doesn't depend on that, and lies 0.80 eV above the valence-band top. At the level (0/−1) the hole is localised on and around one As (one with 1 Bi and 2 Ga neighbours). Its energy is taken from the orbital that it empties, in the distorted cell with that orbital filled, since r²SCAN would spread it out, and moves with the valence-band top from r²SCAN to HSE06. In our tests holes that spread this far over their neighbours came out 0.2 to 0.3 eV too deep in a cell of the usual size.", "At a charge of −1, it has 2 Ga at 2.40 Å and 1 Bi at 2.76 Å, where S had 2 Ga at 2.29 Å and 1 Bi at 2.85 Å, and lies 0.3 Å off the site. At a charge of +1, it has 2 Ga at 2.44 Å and 1 Bi at 2.73 Å, where S had 2 Ga at 2.29 Å and 1 Bi at 2.85 Å, and lies 0.3 Å off the site, and 2 Bi atoms have moved 0.7 Å off their sites. At a charge of 0 the defect has the localised hole. 34% of its orbital is on one As, with 22% on one Bi and 17% on one S, up to 5.6 Å away. The As's 2 bonds to Ga, of 2.40 Å, lengthen by 0.03 Å, and its bond to Bi, of 2.76 Å, lengthens by 0.09 Å.", "The following capture's numbers are only for information, and aren't settled, since the carrier is loosely trapped, and in GaN such a one's emission came out 0.8 eV too low. At a charge of 0 the defect can capture an electron from the conduction-band bottom, which frees 2.35 eV. The atoms then move, by 4.8 amu^½ Å in mass-weighted distance, and give 0.48 eV to phonons, so the emission peaks at 1.87 eV. Of that relaxation, 0.16 eV is the correction for the cell's size, mostly for the ions' polarisation beyond it. The motion and its forces are only those within the cell. By the forces that set off that motion, the phonons' mean energy is 25 meV, and so the Huang–Rhys factor is 19. That makes the band 0.26 eV wide at half its height in the cold, and 0.38 eV at 300 K. The two states' parabolas cross 1.8 eV up, which is the classical barrier to capture without light. Any error in HSE06's gap passes into these energies.", "By this method a hole also traps itself in the perfect crystal, by perhaps 0.29 eV, so no more than the rest of its depth binds it to the defect.", "These numbers aren't settled, and are only for information. Counted from the valence-band top, the runs put the level (+1/0) at 0.64 eV.", "With the Fermi level less than 1.00 eV below the conduction-band bottom its energy is below zero, so it would form until it had pushed the Fermi level back.", "The charge 0 is stable by only 0.15 eV, which is within this method's error, so it may not be stable at all. Only the nearest neighbours are listed, so longer bonds may be left out. In such a compound of Bi, HSE06's gap may be too wide as well as too narrow, and the levels' depths err with it. The edges' error also passes into the formation energies of charged states, and of those with a shallow or localised carrier."]}, "run_times": {"this_property": ["Our DFT code, r²SCAN single point (28 atoms, 18 k-points): 13 s on 4 vCPUs (Intel Xeon 6975P-C).", "Our DFT code, HSE06 single point with band energies (28 atoms, 18 k-points, bands at 4 k-points): 2.9 min on 32 vCPUs (AMD EPYC).", "Our DFT code, r²SCAN single point with band energies (28 atoms, 32 k-points, bands at 4 k-points): 20 s on 4 vCPUs (Intel Xeon 6975P-C).", "Our DFT code, r²SCAN DFPT Γ-point phonons, permittivity and Born charges with their ground state (28 atoms, 18 k-points, further k-points of its own for the field's response): 98 s on 16 vCPUs (AMD EPYC).", "pydefect, finite-size charge corrections, 36 runs: 2 to 4 s each on 4 vCPUs (AMD EPYC), summing to 93 s.", "Its runs, timed or not, include those on the perfect crystal, and any on an element, but not those behind its hull of competing phases."]}}